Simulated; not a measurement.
{"formula": "Ca3IrO6", "space_group": "R-3", "property": "surface energy and band edges", "of": {"face": "(1 0 -1 1)", "termination": "half a plane of Ir, with CaO2 at 0.43 Å beneath it as cut"}, "method": {"name": "r²SCAN on a slab, with HSE06 for the band edges that are marked so", "program": "dft"}, "notes": ["The cut leaves half of one plane on each side, and a face that ends in a whole plane can have very different values.", "The cut breaks 14.1 Ca–O (2.29 to 2.36 Å) and 7.1 Ir–O (1.94 Å) bonds per nm², for the two new faces together.", "The slab is bare and stoichiometric. A learned potential (PET-OMat) chose its cut and starting positions, from which r²SCAN relaxed it, with its middle held.", "The values leave out spin–orbit coupling.", "The remaining notes are on the crystal's structure and ground state.", "With spin–orbit coupling a gap in r²SCAN is usually too narrow, so it needn't be nearer the real one than the gap without.", "The magnetic orders were compared without spin–orbit coupling, which is strong on Ir, and can change which is lowest.", "r²SCAN can choose the wrong magnetic order, or give one to a crystal that really has none."], "caution": "Some of these results are doubtful; see the notes after them.", "structure": {"cell": {"a": 9.363, "c": 10.912}, "sites": [["Ca", "18f", 0.042, 0.2697, 0.204], ["Ir", "3a", 0, 0, 0], ["Ir", "3b", 0, 0, 0.5], ["O", "18f", 0.027, 0.1786, 0.8956], ["O", "18f", 0.027, 0.1861, 0.4034]], "relaxed_in": "r²SCAN", "starting_structure": "a calculated one from the Open Quantum Materials Database", "slab": {"atoms": 120, "thickness_A": 19.5, "surface_cell": {"a": 9.06, "b": 9.36, "gamma": 90.0}}}, "values": {"surface_energy_J_per_m2": null, "ionisation_energy_eV": null, "electron_affinity_eV": null}, "ground_state": {"method": "r²SCAN", "program": "dft", "energy_above_hull_meV_per_atom": 0, "magnetic_order": "ferrimagnetic"}, "notes_on_the_results": {"notes": ["The slab, or the cell that it's set against, may not have kept the crystal's state of spins and orbitals, since the slab has under a quarter of that cell's gap. So its figures are unreliable, and none is given as a value.", "The remaining notes are on the crystal's structure and ground state.", "Its opposed Ir moments are equal, as in an antiferromagnet, and it counts as ferrimagnetic only because no symmetry relates their sites.", "Without a U, the gap in r²SCAN of a compound with moments on an open d shell can be several times too narrow."], "on_the_method": {"known_error": "None applies, since it gives no value."}}, "run_times": {"this_property": ["The learned potential PET-OMat, first guess at the structure, which DFT may not use (20 atoms): 8 s on 4 vCPUs (Intel Xeon).", "The learned potential PET-OMat, screening and relaxations of candidate slabs, 4 runs: from 58 s (at most 96 atoms, 1 face) to 7.2 min (at most 96 atoms, 12 faces) on 16 vCPUs, summing to 15 min.", "r²SCAN relaxation in a fixed cell, 6 runs (spin-polarised, cell with vacuum): from 56 s (60 atoms, 6 k-points, 5 steps) to 4.8 min (120 atoms, 9 k-points, 7 steps) on 16 vCPUs (AMD EPYC), summing to 16 min.", "r²SCAN single point, 20 runs (spin-polarised): from 14 s (20 atoms, 72 k-points) to 11 min (60 atoms, 81 k-points, cell with vacuum) on 16 vCPUs (AMD EPYC), summing to 55 min.", "r²SCAN single point (20 atoms, 4×4×4 k-mesh, spin-polarised): 14 s on 4 vCPUs (AMD EPYC).", "r²SCAN single point (100 atoms, 54 k-points, spin-polarised, cell with vacuum): 13 min on 32 vCPUs (AMD EPYC).", "r²SCAN single point with band energies, 3 runs (spin-polarised, cell with vacuum): from 3.9 min (100 atoms, 15 k-points, bands at 17 k-points) to 7.3 min (100 atoms, 20 k-points, bands at 17 k-points) on 16 vCPUs (AMD EPYC), summing to 16 min.", "r²SCAN single point with band energies (20 atoms, 32 k-points, bands at 1 k-point, spin-polarised): 13 s on 4 vCPUs (AMD EPYC).", "HSE06 single point (20 atoms, 32 k-points, spin-polarised): 30 s on 16 vCPUs (AMD EPYC).", "HSE06 single point, unfinished, 2 runs (60 atoms, 6 k-points, spin-polarised, cell with vacuum): 6.7 h each on 16 vCPUs (AMD EPYC).", "HSE06 single point (80 atoms, 4 k-points, spin-polarised, cell with vacuum): 78 min on 32 vCPUs (AMD EPYC).", "Together these used 289 vCPU-hours.", "These runs were for 5 cuts of its faces together."]}}